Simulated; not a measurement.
{"material": "VGe₂ on AlN(0001)", "family": "contacts to nitride semiconductors", "design": {"semiconductor": "AlN", "face": "(0001)", "contact": "VGe2"}, "name": "VGe₂ on AlN(0001)", "semiconductor": "AlN", "semiconductor_face": "(0001)", "contact": "VGe2", "contact_structure": "CrSi₂ type", "contact_space_group": "P6_222", "spin": "none, so any magnetic order is left out", "terminating_element": null, "segregated_element": null, "method": "Periodic cells of alternating semiconductor and contact, each with two interfaces and its own orientation of the contact, which takes the strain. The learned potential PET-MAD chose each cell's endings and arrangement. Our DFT code then relaxed all but the semiconductor's middle in r²SCAN (PAW, 480 eV). A barrier joins r²SCAN's Fermi level to the bulk's HSE06 band edges through the electrostatic potential in that middle, with spin–orbit coupling in the valence edge. It is the named face's, and the interface energy is the mean of that face's and the opposite one's. The interface energy is against the bulk semiconductor and the strained contact, whose strain energy is the learned potential's, at the chemical potentials given, which are in the middle of any range that is left free, and against the pure element for any added atoms. That with no reservoir has each cell at the potentials that favour it least, of those that the two crystals allow. A relaxation has settled once its forces are under 0.12 eV/Å and the next step promises under 0.03 eV, or once they are under 0.35 eV/Å and two steps have gained under 0.03 eV.", "check_against_measurements": {"summary": "This method failed its comparison with measurements on such contacts. Against published electron barriers of 13 contacts on GaN and AlN, it was 1.16 eV off (root mean square), though studies of n-type and p-type layers differ by more than that among themselves. Within one study, the difference between two contacts was 1.00 eV off, which is worse than the 0.42 eV of predicting none. AlGaN₂, BN, most compounds and interface energies are unchecked. That comparison came before the search was made to favour stoichiometric faces, and a rerun of most of its cases was still worse than predicting none. The calculated gaps of GaN and AlN are 3.15 and 5.61 eV, against a measured 3.43 (Liu et al., MRS Proceedings) and 6.02 (Physical Review B 82, 075208, 2010). So these values are this method's, and aren't known to be a real contact's.", "properties": {}}, "notes": ["on this polar face the barrier is rough, as the potential's slope in the semiconductor's middle is followed in a straight line to the face", "every interface is clean and at 0 K; the search lets the outer 3 to 4 Å of each crystal mix, which for a reactive metal can take up most or all of the contact, as that may be only 11 Å thick", "the search is short and can miss the lowest arrangement, and the barriers have no image lowering or band bending", "the k-mesh is shifted to leave out the zone's centre, so states at a band's very edge aren't sampled; a negative barrier means that the Fermi level lies in the band, and its size is rough", "VASP supplied the band edges' small steps from the k-mesh to the true extrema, and the spin–orbit shift", "in choosing the cells, any more or less N than a stoichiometric face has was priced at whichever end of the semiconductor's range of chemical potentials favours it least", "the search could add or remove outer atoms, so the element that meets the contact needn't be the one that usually ends this face"], "electron_barrier_eV": 2.59, "hole_barrier_eV": 3.02, "hse06_band_gap_eV": 5.61, "interface_energy_J_per_m2": 2.26, "interface_energy_with_no_reservoir_J_per_m2": 2.31, "values_are": "means over the cells", "cells_without_a_result": 0, "barrier_standard_error_eV": 0.16, "barrier_standard_error_is": "from the 0.27 eV by which such a contact's cells usually scatter", "chemical_potentials_against_the_elements_eV": {"Al": -1.63, "N": -1.63, "V": -0.19, "Ge": -0.1}, "cells": [{"contact_face": "(0001)", "contact_strains_percent": [-0.7, -0.7], "area_angstrom2": 58.5, "formula": "Al63Ge39N63V22", "electron_barrier_eV": 2.6, "hole_barrier_eV": 3.01, "interface_energy_J_per_m2": 2.17, "rough_electron_barrier_at_the_opposite_face_eV": 2.32, "k_mesh": [4, 4, 1], "largest_force_eV_per_angstrom": 0.067, "relaxation_settled": true, "thickest_mixed_layer_angstrom": 0.0, "contact_atoms": 61, "contact_atoms_over_3.6_angstrom_from_the_semiconductors": 45, "structure_from_the_learned_potential": {"lattice_angstrom": [[-1.553, 8.069, 0.0], [-6.212, -5.38, 0.0], [0.538, 1.14, 38.105]], "species": ["V", "V", "Ge", "Ge", "Ge", "V", "Ge", "Ge", "Ge", "V", "V", "V", "V", "Ge", "Ge", "Ge", "N", "N", "N", "N", "N", "N", "N", "Al", "Al", "Al", "Al", "Al", "Al", "Al", "N", "N", "N", "N", "N", "N", "N", "Al", "Al", "Al", "Al", "Al", "Al", "Al", "N", "N", "N", "N", "N", "N", "N", "Al", "Al", "Al", "Al", "Al", "Al", "Al", "N", "N", "N", "N", "N", "N", "N", "Al", "Al", "Al", "Al", "Al", "Al", "Al", "N", "N", "N", "N", "N", "N", "N", "Al", "Al", "Al", "Al", "Al", "Al", "Al", "N", "N", "N", "N", "N", "N", "N", "Al", "Al", "Al", "Al", "Al", "Al", "Al", "N", "N", "N", "N", "N", "N", "N", "Al", "Al", "Al", "Al", "Al", "Al", "Al", "N", "N", "N", "N", "N", "N", "N", "Al", "Al", "Al", "Al", "Al", "Al", "Al", "N", "N", "N", "N", "N", "N", "N", "Al", "Al", "Al", "Al", "Al", "Al", "Al", "Ge", "Ge", "Ge", "Ge", "Ge", "Ge", "V", "V", "V", "V", "V", "Ge", "Ge", "V", "Ge", "Ge", "Ge", "Ge", "Ge", "Ge", "Ge", "Ge", "Ge", "Ge", "V", "V", "V", "Ge", "Ge", "Ge", "Ge", "Ge", "Ge", "V", "V", "V", "Ge", "Ge", "Ge", "Ge", "Ge", "Ge", "V", "V", "V"], "cartesian_positions_angstrom": [[-4.042, 4.958, -14.464], [-5.655, 0.514, -14.436], [-3.498, 2.246, -14.37], [-6.113, 3.194, -14.357], [-2.984, -0.558, -14.334], [-0.908, 1.398, -14.273], [-5.094, -2.068, -14.286], [-1.443, 4.163, -14.289], [-1.982, 6.813, -14.248], [-3.345, 0.616, -12.277], [-4.64, -3.366, -12.24], [-7.389, 2.736, -12.174], [-4.69, 2.684, -12.174], [-3.379, 4.845, -12.136], [-1.843, 2.602, -12.086], [-5.952, 0.524, -12.053], [-3.12, 0.024, -10.392], [-4.656, -2.725, -10.348], [-3.104, 5.375, -10.281], [-0.007, 0.003, -10.278], [-6.211, -0.006, -10.218], [-1.534, 2.697, -10.157], [-4.643, 2.694, -10.149], [-1.575, -0.878, -9.739], [-4.638, -0.93, -9.728], [-6.195, -3.589, -9.652], [-1.55, 4.491, -9.636], [-4.674, 4.476, -9.634], [-3.112, 1.786, -9.619], [-6.208, 1.815, -9.621], [-1.563, -0.896, -7.839], [-4.652, -0.908, -7.828], [-6.201, -3.588, -7.778], [-1.555, 4.491, -7.769], [-4.658, 4.496, -7.765], [-3.103, 1.777, -7.754], [-6.221, 1.792, -7.755], [-3.108, -0.015, -7.171], [-0.013, -0.004, -7.169], [-6.202, -0.006, -7.168], [-3.106, 5.392, -7.164], [-4.658, -2.686, -7.159], [-1.55, 2.688, -7.162], [-4.659, 2.691, -7.16], [-4.66, -2.688, -5.278], [-6.205, -0.005, -5.284], [-3.107, -0.009, -5.286], [-4.659, 2.691, -5.277], [-0.008, -0.003, -5.284], [-1.552, 2.689, -5.28], [-3.104, 5.386, -5.282], [-6.213, -3.588, -4.671], [-1.551, 4.483, -4.674], [-4.658, -0.899, -4.666], [-6.214, 1.792, -4.675], [-1.555, -0.896, -4.666], [-3.106, 1.79, -4.675], [-4.658, 4.484, -4.671], [-6.212, -3.586, -2.781], [-1.553, 4.483, -2.781], [-4.659, -0.897, -2.781], [-6.212, 1.793, -2.781], [-1.553, -0.897, -2.781], [-3.106, 1.793, -2.781], [-4.659, 4.483, -2.781], [-4.659, -2.69, -2.193], [-6.212, 0.0, -2.193], [-3.106, 0.0, -2.193], [-4.659, 2.69, -2.193], [0.0, 0.0, -2.193], [-1.553, 2.69, -2.193], [-3.106, 5.38, -2.193], [-4.659, -2.69, -0.294], [-6.212, 0.0, -0.294], [-3.106, 0.0, -0.294], [-4.659, 2.69, -0.294], [0.0, 0.0, -0.294], [-1.553, 2.69, -0.294], [-3.106, 5.38, -0.294], [-6.212, -3.586, 0.294], [-1.553, 4.483, 0.294], [-4.659, -0.897, 0.294], [-6.212, 1.793, 0.294], [-1.553, -0.897, 0.294], [-3.106, 1.793, 0.294], [-4.659, 4.483, 0.294], [-6.212, -3.586, 2.193], [-1.553, 4.483, 2.193], [-4.659, -0.897, 2.193], [-6.212, 1.793, 2.193], [-1.553, -0.897, 2.193], [-3.106, 1.793, 2.193], [-4.659, 4.483, 2.193], [-4.659, -2.69, 2.781], [-6.212, 0.0, 2.781], [-3.106, 0.0, 2.781], [-4.659, 2.69, 2.781], [0.0, 0.0, 2.781], [-1.553, 2.69, 2.781], [-3.106, 5.38, 2.781], [-4.659, -2.69, 4.691], [-6.212, -0.0, 4.689], [-3.107, 0.001, 4.691], [-4.659, 2.692, 4.685], [0.0, 0.003, 4.693], [-1.551, 2.69, 4.69], [-3.109, 5.378, 4.692], [-6.211, -3.582, 5.267], [-1.553, 4.483, 5.261], [-4.66, -0.898, 5.262], [-6.208, 1.795, 5.259], [-1.554, -0.897, 5.258], [-3.108, 1.798, 5.259], [-4.663, 4.481, 5.266], [-3.109, 1.803, 7.169], [-6.205, 1.795, 7.169], [-1.551, -0.898, 7.174], [-1.554, 4.485, 7.175], [-4.659, -0.899, 7.179], [-4.667, 4.48, 7.189], [-6.208, -3.576, 7.193], [-7.756, 2.689, 7.72], [-3.106, 0.012, 7.721], [-3.11, 5.373, 7.729], [-6.213, 0.005, 7.734], [-1.562, 2.696, 7.745], [-4.654, -2.683, 7.752], [-4.66, 2.685, 7.761], [-3.099, 0.011, 9.63], [-7.763, 2.691, 9.64], [-6.212, 0.004, 9.653], [-3.12, 5.374, 9.663], [-1.565, 2.699, 9.672], [-4.666, 2.679, 9.695], [-4.657, -2.678, 9.734], [-1.55, -0.894, 10.164], [-6.233, -3.589, 10.212], [-4.644, -0.86, 10.238], [-1.556, 4.499, 10.253], [-4.658, 4.464, 10.292], [-6.236, 1.784, 10.296], [-3.116, 1.78, 10.315], [-4.638, 0.286, 12.654], [-5.464, 2.972, 12.702], [-3.208, 4.686, 12.728], [-2.128, -0.638, 12.736], [-6.909, -1.415, 12.76], [-6.374, -4.103, 12.788], [-4.269, -2.396, 12.902], [-7.381, 1.159, 13.01], [-2.717, 2.089, 13.057], [-3.485, -0.153, 14.993], [-6.612, 3.432, 15.025], [-5.578, -1.934, 14.974], [-4.505, 5.21, 14.969], [-1.949, 4.317, 15.05], [-6.022, 0.71, 14.992], [-2.483, 7.011, 15.015], [-4.089, 2.553, 15.016], [-1.39, 1.629, 15.049], [-4.528, -1.066, 17.179], [-7.63, 2.526, 17.189], [-2.981, 3.408, 17.193], [-5.565, 4.343, 17.184], [-7.112, -0.152, 17.188], [-2.472, 0.738, 17.201], [-6.594, -2.84, 17.208], [-3.502, 6.117, 17.203], [-5.05, 1.631, 17.226], [-6.353, -4.187, 19.38], [-3.228, 4.771, 19.374], [-4.789, 0.28, 19.376], [-2.189, -0.611, 19.379], [-5.306, 2.986, 19.372], [-6.851, -1.5, 19.396], [-4.281, -2.394, 19.39], [-7.38, 1.191, 19.366], [-2.713, 2.086, 19.397], [-4.541, 5.217, 21.543], [-6.108, 0.726, 21.533], [-1.412, 1.624, 21.618], [-5.565, -1.936, 21.631], [-2.431, 7.037, 21.561], [-4.014, 2.517, 21.563], [-3.495, -0.166, 21.532], [-6.6, 3.437, 21.526], [-1.95, 4.322, 21.568]]}, "structure_relaxed_in_r2scan": {"lattice_angstrom": [[-1.553, 8.069, 0.0], [-6.212, -5.38, 0.0], [0.579, 1.113, 38.172]], "species": ["V", "V", "Ge", "Ge", "Ge", "V", "Ge", "Ge", "Ge", "V", "V", "V", "V", "Ge", "Ge", "Ge", "N", "N", "N", "N", "N", "N", "N", "Al", "Al", "Al", "Al", "Al", "Al", "Al", "N", "N", "N", "N", "N", "N", "N", "Al", "Al", "Al", "Al", "Al", "Al", "Al", "N", "N", "N", "N", "N", "N", "N", "Al", "Al", "Al", "Al", "Al", "Al", "Al", "N", "N", "N", "N", "N", "N", "N", "Al", "Al", "Al", "Al", "Al", "Al", "Al", "N", "N", "N", "N", "N", "N", "N", "Al", "Al", "Al", "Al", "Al", "Al", "Al", "N", "N", "N", "N", "N", "N", "N", "Al", "Al", "Al", "Al", "Al", "Al", "Al", "N", "N", "N", "N", "N", "N", "N", "Al", "Al", "Al", "Al", "Al", "Al", "Al", "N", "N", "N", "N", "N", "N", "N", "Al", "Al", "Al", "Al", "Al", "Al", "Al", "N", "N", "N", "N", "N", "N", "N", "Al", "Al", "Al", "Al", "Al", "Al", "Al", "Ge", "Ge", "Ge", "Ge", "Ge", "Ge", "V", "V", "V", "V", "V", "Ge", "Ge", "V", "Ge", "Ge", "Ge", "Ge", "Ge", "Ge", "Ge", "Ge", "Ge", "Ge", "V", "V", "V", "Ge", "Ge", "Ge", "Ge", "Ge", "Ge", "V", "V", "V", "Ge", "Ge", "Ge", "Ge", "Ge", "Ge", "V", "V", "V"], "cartesian_positions_angstrom": [[-4.095, 4.981, -14.444], [-5.712, 0.511, -14.423], [-3.512, 2.262, -14.354], [-6.125, 3.195, -14.336], [-3.045, -0.545, -14.324], [-0.933, 1.423, -14.228], [-5.148, -2.065, -14.267], [-1.482, 4.17, -14.282], [-2.009, 6.834, -14.256], [-3.367, 0.622, -12.254], [-4.649, -3.348, -12.218], [-7.405, 2.706, -12.163], [-4.691, 2.694, -12.178], [-3.344, 4.802, -12.113], [-1.848, 2.587, -12.053], [-5.939, 0.511, -12.022], [-3.123, 0.024, -10.354], [-4.66, -2.724, -10.332], [-3.104, 5.376, -10.237], [-0.009, 0.005, -10.262], [-6.207, -0.009, -10.172], [-1.535, 2.697, -10.114], [-4.649, 2.691, -10.1], [-1.579, -0.881, -9.74], [-4.637, -0.927, -9.722], [-6.198, -3.588, -9.65], [-1.55, 4.494, -9.631], [-4.666, 4.472, -9.649], [-3.116, 1.788, -9.624], [-6.204, 1.813, -9.628], [-1.56, -0.892, -7.813], [-4.65, -0.909, -7.8], [-6.198, -3.589, -7.755], [-1.553, 4.491, -7.743], [-4.658, 4.499, -7.748], [-3.101, 1.779, -7.73], [-6.224, 1.792, -7.736], [-3.106, -0.013, -7.173], [-0.011, -0.004, -7.171], [-6.2, -0.004, -7.173], [-3.106, 5.393, -7.172], [-4.654, -2.687, -7.16], [-1.549, 2.688, -7.169], [-4.659, 2.694, -7.175], [-4.659, -2.688, -5.266], [-6.204, -0.003, -5.273], [-3.106, -0.008, -5.274], [-4.659, 2.692, -5.271], [-0.007, -0.002, -5.272], [-1.55, 2.69, -5.269], [-3.103, 5.386, -5.272], [-6.213, -3.587, -4.679], [-1.55, 4.484, -4.683], [-4.657, -0.898, -4.674], [-6.212, 1.793, -4.685], [-1.554, -0.897, -4.674], [-3.106, 1.792, -4.685], [-4.656, 4.484, -4.681], [-6.212, -3.586, -2.781], [-1.553, 4.483, -2.781], [-4.659, -0.897, -2.781], [-6.212, 1.793, -2.781], [-1.553, -0.897, -2.781], [-3.106, 1.793, -2.781], [-4.659, 4.483, -2.781], [-4.659, -2.69, -2.193], [-6.212, 0.0, -2.193], [-3.106, 0.0, -2.193], [-4.659, 2.69, -2.193], [0.0, 0.0, -2.193], [-1.553, 2.69, -2.193], [-3.106, 5.38, -2.193], [-4.659, -2.69, -0.294], [-6.212, 0.0, -0.294], [-3.106, 0.0, -0.294], [-4.659, 2.69, -0.294], [0.0, 0.0, -0.294], [-1.553, 2.69, -0.294], [-3.106, 5.38, -0.294], [-6.212, -3.586, 0.294], [-1.553, 4.483, 0.294], [-4.659, -0.897, 0.294], [-6.212, 1.793, 0.294], [-1.553, -0.897, 0.294], [-3.106, 1.793, 0.294], [-4.659, 4.483, 0.294], [-6.212, -3.586, 2.193], [-1.553, 4.483, 2.193], [-4.659, -0.897, 2.193], [-6.212, 1.793, 2.193], [-1.553, -0.897, 2.193], [-3.106, 1.793, 2.193], [-4.659, 4.483, 2.193], [-4.659, -2.69, 2.781], [-6.212, 0.0, 2.781], [-3.106, 0.0, 2.781], [-4.659, 2.69, 2.781], [0.0, 0.0, 2.781], [-1.553, 2.69, 2.781], [-3.106, 5.38, 2.781], [-4.66, -2.685, 4.68], [-6.214, 0.006, 4.679], [-3.108, 0.007, 4.682], [-4.662, 2.697, 4.676], [0.001, 0.008, 4.682], [-1.551, 2.696, 4.679], [-3.11, 5.382, 4.681], [-6.212, -3.578, 5.276], [-1.554, 4.488, 5.271], [-4.664, -0.893, 5.268], [-6.21, 1.799, 5.272], [-1.553, -0.892, 5.264], [-3.108, 1.806, 5.267], [-4.664, 4.486, 5.274], [-3.11, 1.819, 7.16], [-6.209, 1.803, 7.171], [-1.552, -0.889, 7.16], [-1.556, 4.492, 7.169], [-4.666, -0.889, 7.167], [-4.67, 4.491, 7.178], [-6.211, -3.571, 7.184], [-7.763, 2.697, 7.748], [-3.109, 0.024, 7.725], [-3.112, 5.383, 7.752], [-6.218, 0.011, 7.764], [-1.561, 2.704, 7.773], [-4.656, -2.673, 7.775], [-4.662, 2.699, 7.786], [-3.103, 0.032, 9.596], [-7.774, 2.7, 9.652], [-6.216, 0.012, 9.663], [-3.118, 5.385, 9.649], [-1.554, 2.708, 9.68], [-4.671, 2.7, 9.695], [-4.66, -2.662, 9.716], [-1.576, -0.885, 10.183], [-6.22, -3.58, 10.244], [-4.633, -0.841, 10.253], [-1.56, 4.508, 10.304], [-4.656, 4.492, 10.335], [-6.237, 1.797, 10.318], [-3.118, 1.792, 10.335], [-4.567, 0.242, 12.633], [-5.51, 2.974, 12.705], [-3.128, 4.612, 12.693], [-2.131, -0.816, 12.685], [-6.852, -1.451, 12.78], [-6.386, -4.129, 12.788], [-4.269, -2.465, 12.904], [-7.384, 1.084, 13.029], [-2.681, 2.1, 13.078], [-3.467, -0.182, 14.967], [-6.603, 3.385, 15.057], [-5.554, -1.975, 15.005], [-4.48, 5.154, 14.98], [-1.934, 4.27, 15.064], [-5.997, 0.67, 15.014], [-2.464, 6.993, 15.035], [-4.081, 2.523, 15.034], [-1.397, 1.58, 15.075], [-4.52, -1.093, 17.208], [-7.63, 2.494, 17.231], [-2.986, 3.365, 17.23], [-5.539, 4.315, 17.217], [-7.093, -0.187, 17.215], [-2.46, 0.696, 17.23], [-6.581, -2.873, 17.237], [-3.477, 6.079, 17.24], [-5.056, 1.599, 17.266], [-6.35, -4.218, 19.427], [-3.223, 4.726, 19.419], [-4.782, 0.24, 19.428], [-2.178, -0.638, 19.426], [-5.302, 2.963, 19.419], [-6.838, -1.532, 19.437], [-4.264, -2.424, 19.437], [-7.37, 1.151, 19.405], [-2.708, 2.042, 19.449], [-4.537, 5.178, 21.61], [-6.106, 0.695, 21.604], [-1.402, 1.588, 21.68], [-5.556, -1.961, 21.694], [-2.419, 7.006, 21.621], [-4.008, 2.49, 21.628], [-3.48, -0.203, 21.603], [-6.588, 3.396, 21.594], [-1.929, 4.288, 21.628]]}}, {"contact_face": "(0001)", "contact_strains_percent": [-0.7, -0.7], "area_angstrom2": 58.5, "formula": "Al63Ge39N63V22", "electron_barrier_eV": 2.51, "hole_barrier_eV": 3.1, "interface_energy_J_per_m2": 2.19, "rough_electron_barrier_at_the_opposite_face_eV": 2.42, "k_mesh": [4, 4, 1], "largest_force_eV_per_angstrom": 0.079, "relaxation_settled": true, "thickest_mixed_layer_angstrom": 0.0, "contact_atoms": 61, "contact_atoms_over_3.6_angstrom_from_the_semiconductors": 45, "structure_from_the_learned_potential": {"lattice_angstrom": [[-1.553, -8.069, 0.0], [6.212, -5.38, 0.0], [0.306, -2.995, 38.058]], "species": ["Ge", "Ge", "V", "V", "Ge", "Ge", "V", "Ge", "Ge", "V", "V", "V", "Ge", "Ge", "Ge", "Ge", "N", "N", "N", "N", "N", "N", "N", "Al", "Al", "Al", "Al", "Al", "Al", "Al", "N", "N", "N", "N", "N", "N", "N", "Al", "Al", "Al", "Al", "Al", "Al", "Al", "N", "N", "N", "N", "N", "N", "N", "Al", "Al", "Al", "Al", "Al", "Al", "Al", "N", "N", "N", "N", "N", "N", "N", "Al", "Al", "Al", "Al", "Al", "Al", "Al", "N", "N", "N", "N", "N", "N", "N", "Al", "Al", "Al", "Al", "Al", "Al", "Al", "N", "N", "N", "N", "N", "N", "N", "Al", "Al", "Al", "Al", "Al", "Al", "Al", "N", "N", "N", "N", "N", "N", "N", "Al", "Al", "Al", "Al", "Al", "Al", "Al", "N", "N", "N", "N", "N", "N", "N", "Al", "Al", "Al", "Al", "Al", "Al", "Al", "N", "N", "N", "N", "N", "N", "N", "Al", "Al", "Al", "Al", "Al", "Al", "Al", "Ge", "Ge", "Ge", "Ge", "Ge", "V", "V", "V", "V", "V", "Ge", "V", "Ge", "Ge", "V", "Ge", "Ge", "Ge", "Ge", "Ge", "Ge", "Ge", "Ge", "Ge", "V", "V", "V", "Ge", "Ge", "Ge", "Ge", "Ge", "Ge", "V", "V", "V", "Ge", "Ge", "Ge", "Ge", "Ge", "Ge", "V", "V", "V"], "cartesian_positions_angstrom": [[3.571, -7.151, -14.39], [-0.456, -3.586, -14.385], [-0.009, -0.918, -14.366], [3.123, -9.815, -14.36], [4.11, -4.344, -14.316], [-0.996, -6.397, -14.309], [1.558, -5.37, -14.286], [2.162, -2.595, -14.272], [0.953, -8.132, -14.262], [3.416, -5.663, -12.33], [-0.314, -5.07, -12.323], [4.672, -8.057, -12.29], [2.093, -7.823, -12.133], [1.065, -2.955, -12.134], [3.41, -10.852, -12.099], [5.898, -5.31, -12.095], [3.116, -5.382, -10.354], [-0.016, -5.37, -10.34], [1.564, -8.073, -10.261], [1.553, -2.696, -10.254], [4.654, -8.076, -10.246], [-1.525, -8.075, -10.185], [3.092, -10.76, -10.184], [1.544, -6.246, -9.718], [3.097, -3.615, -9.681], [0.028, -8.978, -9.669], [4.645, -6.292, -9.661], [-0.026, -3.598, -9.648], [4.687, -11.647, -9.631], [3.118, -8.96, -9.625], [1.55, -6.27, -7.82], [3.101, -3.597, -7.795], [0.01, -8.971, -7.788], [4.653, -6.275, -7.782], [0.0, -3.591, -7.775], [4.668, -11.653, -7.764], [3.104, -8.965, -7.759], [3.1, -5.383, -7.171], [-1.55, -8.075, -7.17], [1.55, -8.061, -7.168], [1.557, -2.693, -7.167], [3.101, -10.765, -7.164], [4.659, -8.067, -7.159], [0.007, -5.38, -7.158], [3.104, -10.762, -5.28], [1.552, -8.063, -5.283], [0.004, -5.38, -5.277], [4.66, -8.07, -5.277], [3.102, -5.382, -5.285], [1.555, -2.691, -5.282], [-0.0, -0.003, -5.284], [3.105, -3.589, -4.671], [0.0, -8.966, -4.674], [4.659, -11.658, -4.674], [3.104, -8.966, -4.674], [1.554, -6.276, -4.667], [0.001, -3.586, -4.67], [4.658, -6.276, -4.673], [3.106, -3.586, -2.781], [0.0, -8.966, -2.781], [4.659, -11.656, -2.781], [3.106, -8.966, -2.781], [1.553, -6.276, -2.781], [0.0, -3.586, -2.781], [4.659, -6.276, -2.781], [3.106, -10.759, -2.193], [1.553, -8.069, -2.193], [0.0, -5.38, -2.193], [4.659, -8.069, -2.193], [3.106, -5.38, -2.193], [1.553, -2.69, -2.193], [0.0, 0.0, -2.193], [3.106, -10.759, -0.294], [1.553, -8.069, -0.294], [0.0, -5.38, -0.294], [4.659, -8.069, -0.294], [3.106, -5.38, -0.294], [1.553, -2.69, -0.294], [0.0, 0.0, -0.294], [3.106, -3.586, 0.294], [0.0, -8.966, 0.294], [4.659, -11.656, 0.294], [3.106, -8.966, 0.294], [1.553, -6.276, 0.294], [0.0, -3.586, 0.294], [4.659, -6.276, 0.294], [3.106, -3.586, 2.193], [0.0, -8.966, 2.193], [4.659, -11.656, 2.193], [3.106, -8.966, 2.193], [1.553, -6.276, 2.193], [0.0, -3.586, 2.193], [4.659, -6.276, 2.193], [3.106, -10.759, 2.781], [1.553, -8.069, 2.781], [0.0, -5.38, 2.781], [4.659, -8.069, 2.781], [3.106, -5.38, 2.781], [1.553, -2.69, 2.781], [0.0, 0.0, 2.781], [3.107, -10.76, 4.69], [1.553, -8.067, 4.689], [0.002, -5.379, 4.692], [4.661, -8.068, 4.692], [3.106, -5.382, 4.691], [1.552, -2.691, 4.688], [-0.002, 0.001, 4.692], [3.104, -3.587, 5.259], [0.001, -8.966, 5.258], [4.662, -11.655, 5.261], [3.105, -8.965, 5.257], [1.553, -6.275, 5.266], [0.0, -3.586, 5.264], [4.658, -6.276, 5.265], [0.004, -8.966, 7.168], [3.102, -3.585, 7.169], [3.104, -8.966, 7.168], [4.67, -11.655, 7.184], [4.659, -6.276, 7.189], [-0.004, -3.587, 7.187], [1.552, -6.269, 7.19], [-1.542, -8.074, 7.731], [3.103, -10.761, 7.724], [4.648, -8.074, 7.737], [1.554, -8.07, 7.736], [3.107, -5.368, 7.744], [0.003, -5.373, 7.742], [1.554, -2.684, 7.74], [3.108, -10.771, 9.633], [1.555, -8.065, 9.654], [-1.542, -8.078, 9.664], [1.545, -2.683, 9.658], [4.633, -8.081, 9.678], [3.11, -5.363, 9.68], [-0.001, -5.37, 9.724], [4.66, -6.278, 10.212], [4.65, -11.671, 10.221], [1.568, -6.273, 10.249], [-0.015, -3.56, 10.258], [3.076, -8.996, 10.265], [0.015, -8.972, 10.287], [3.105, -3.555, 10.283], [1.672, -9.751, 12.58], [0.519, -2.603, 12.699], [3.788, -11.481, 12.728], [2.025, -6.934, 12.752], [4.728, -6.162, 12.778], [0.126, -5.257, 12.714], [-0.481, -7.99, 12.941], [4.169, -8.806, 12.942], [2.722, -4.296, 12.97], [2.628, -10.607, 14.963], [5.288, -9.738, 14.931], [5.737, -7.02, 15.012], [0.616, -8.865, 14.954], [4.719, -12.387, 14.973], [1.074, -6.099, 15.013], [1.563, -3.43, 14.975], [3.122, -7.893, 14.988], [3.714, -5.247, 15.004], [4.45, -7.489, 17.164], [-0.214, -6.577, 17.172], [2.904, -2.99, 17.156], [3.942, -10.161, 17.142], [0.844, -1.174, 17.152], [2.386, -5.663, 17.178], [0.313, -3.885, 17.182], [1.863, -8.358, 17.19], [4.977, -4.773, 17.188], [1.606, -9.714, 19.347], [4.718, -6.132, 19.345], [0.049, -5.225, 19.358], [0.576, -2.523, 19.343], [2.129, -7.014, 19.358], [3.687, -11.493, 19.356], [4.196, -8.811, 19.364], [-0.46, -7.915, 19.368], [2.646, -4.323, 19.346], [5.22, -9.691, 21.548], [0.584, -8.831, 21.555], [3.685, -5.209, 21.507], [3.145, -7.899, 21.554], [4.723, -12.414, 21.55], [1.603, -3.445, 21.509], [2.622, -10.614, 21.534], [5.747, -7.018, 21.551], [1.104, -6.11, 21.535]]}, "structure_relaxed_in_r2scan": {"lattice_angstrom": [[-1.553, -8.069, 0.0], [6.212, -5.38, 0.0], [0.231, -3.024, 38.125]], "species": ["Ge", "Ge", "V", "V", "Ge", "Ge", "V", "Ge", "Ge", "V", "V", "V", "Ge", "Ge", "Ge", "Ge", "N", "N", "N", "N", "N", "N", "N", "Al", "Al", "Al", "Al", "Al", "Al", "Al", "N", "N", "N", "N", "N", "N", "N", "Al", "Al", "Al", "Al", "Al", "Al", "Al", "N", "N", "N", "N", "N", "N", "N", "Al", "Al", "Al", "Al", "Al", "Al", "Al", "N", "N", "N", "N", "N", "N", "N", "Al", "Al", "Al", "Al", "Al", "Al", "Al", "N", "N", "N", "N", "N", "N", "N", "Al", "Al", "Al", "Al", "Al", "Al", "Al", "N", "N", "N", "N", "N", "N", "N", "Al", "Al", "Al", "Al", "Al", "Al", "Al", "N", "N", "N", "N", "N", "N", "N", "Al", "Al", "Al", "Al", "Al", "Al", "Al", "N", "N", "N", "N", "N", "N", "N", "Al", "Al", "Al", "Al", "Al", "Al", "Al", "N", "N", "N", "N", "N", "N", "N", "Al", "Al", "Al", "Al", "Al", "Al", "Al", "Ge", "Ge", "Ge", "Ge", "Ge", "V", "V", "V", "V", "V", "Ge", "V", "Ge", "Ge", "V", "Ge", "Ge", "Ge", "Ge", "Ge", "Ge", "Ge", "Ge", "Ge", "V", "V", "V", "Ge", "Ge", "Ge", "Ge", "Ge", "Ge", "V", "V", "V", "Ge", "Ge", "Ge", "Ge", "Ge", "Ge", "V", "V", "V"], "cartesian_positions_angstrom": [[3.592, -7.149, -14.365], [-0.456, -3.573, -14.366], [0.007, -0.93, -14.322], [3.134, -9.799, -14.313], [4.134, -4.358, -14.329], [-1.015, -6.366, -14.32], [1.56, -5.36, -14.136], [2.166, -2.598, -14.287], [0.968, -8.109, -14.266], [3.433, -5.615, -12.318], [-0.361, -5.094, -12.312], [4.675, -8.066, -12.278], [2.119, -7.772, -12.137], [1.08, -3.034, -12.143], [3.36, -10.927, -12.045], [5.916, -5.255, -12.045], [3.115, -5.378, -10.297], [-0.026, -5.37, -10.293], [1.559, -8.059, -10.259], [1.556, -2.698, -10.247], [4.653, -8.071, -10.223], [-1.531, -8.071, -10.135], [3.091, -10.751, -10.124], [1.54, -6.235, -9.722], [3.096, -3.614, -9.671], [0.027, -8.976, -9.683], [4.639, -6.286, -9.661], [-0.026, -3.596, -9.664], [4.686, -11.64, -9.617], [3.113, -8.945, -9.632], [1.548, -6.272, -7.794], [3.097, -3.595, -7.765], [0.013, -8.973, -7.776], [4.654, -6.277, -7.755], [0.001, -3.587, -7.76], [4.665, -11.651, -7.731], [3.101, -8.96, -7.742], [3.099, -5.385, -7.174], [-1.549, -8.076, -7.178], [1.549, -8.059, -7.173], [1.554, -2.692, -7.17], [3.098, -10.762, -7.17], [4.66, -8.068, -7.166], [0.008, -5.377, -7.163], [3.102, -10.76, -5.269], [1.551, -8.064, -5.272], [0.004, -5.378, -5.267], [4.66, -8.071, -5.268], [3.103, -5.382, -5.272], [1.553, -2.688, -5.271], [0.001, -0.004, -5.274], [3.104, -3.588, -4.68], [0.0, -8.965, -4.68], [4.659, -11.657, -4.685], [3.104, -8.966, -4.682], [1.553, -6.275, -4.676], [0.001, -3.586, -4.678], [4.659, -6.277, -4.682], [3.106, -3.586, -2.781], [0.0, -8.966, -2.781], [4.659, -11.656, -2.781], [3.106, -8.966, -2.781], [1.553, -6.276, -2.781], [0.0, -3.586, -2.781], [4.659, -6.276, -2.781], [3.106, -10.759, -2.193], [1.553, -8.069, -2.193], [0.0, -5.38, -2.193], [4.659, -8.069, -2.193], [3.106, -5.38, -2.193], [1.553, -2.69, -2.193], [0.0, 0.0, -2.193], [3.106, -10.759, -0.294], [1.553, -8.069, -0.294], [0.0, -5.38, -0.294], [4.659, -8.069, -0.294], [3.106, -5.38, -0.294], [1.553, -2.69, -0.294], [0.0, 0.0, -0.294], [3.106, -3.586, 0.294], [0.0, -8.966, 0.294], [4.659, -11.656, 0.294], [3.106, -8.966, 0.294], [1.553, -6.276, 0.294], [0.0, -3.586, 0.294], [4.659, -6.276, 0.294], [3.106, -3.586, 2.193], [0.0, -8.966, 2.193], [4.659, -11.656, 2.193], [3.106, -8.966, 2.193], [1.553, -6.276, 2.193], [0.0, -3.586, 2.193], [4.659, -6.276, 2.193], [3.106, -10.759, 2.781], [1.553, -8.069, 2.781], [0.0, -5.38, 2.781], [4.659, -8.069, 2.781], [3.106, -5.38, 2.781], [1.553, -2.69, 2.781], [0.0, 0.0, 2.781], [3.114, -10.758, 4.68], [1.561, -8.065, 4.68], [0.009, -5.375, 4.682], [4.668, -8.067, 4.682], [3.113, -5.378, 4.682], [1.559, -2.688, 4.679], [0.007, 0.003, 4.682], [3.113, -3.584, 5.268], [0.01, -8.964, 5.266], [4.67, -11.651, 5.27], [3.114, -8.964, 5.266], [1.561, -6.272, 5.275], [0.009, -3.583, 5.275], [4.666, -6.274, 5.272], [0.018, -8.962, 7.161], [3.116, -3.582, 7.164], [3.119, -8.965, 7.161], [4.68, -11.648, 7.173], [4.671, -6.273, 7.177], [0.013, -3.581, 7.182], [1.565, -6.267, 7.182], [-1.529, -8.067, 7.746], [3.116, -10.758, 7.756], [4.662, -8.072, 7.762], [1.571, -8.07, 7.76], [3.121, -5.366, 7.767], [0.015, -5.37, 7.768], [1.572, -2.678, 7.767], [3.127, -10.772, 9.639], [1.58, -8.063, 9.648], [-1.528, -8.066, 9.645], [1.57, -2.671, 9.662], [4.661, -8.073, 9.674], [3.129, -5.369, 9.675], [0.02, -5.359, 9.712], [4.689, -6.274, 10.226], [4.677, -11.666, 10.254], [1.583, -6.276, 10.261], [0.018, -3.55, 10.265], [3.101, -8.998, 10.312], [0.032, -8.948, 10.308], [3.125, -3.562, 10.333], [1.544, -9.79, 12.586], [0.412, -2.688, 12.772], [3.676, -11.518, 12.722], [1.969, -6.936, 12.751], [4.66, -6.164, 12.759], [0.015, -5.364, 12.733], [-0.54, -8.0, 12.966], [4.061, -8.855, 13.007], [2.642, -4.285, 13.051], [2.546, -10.637, 14.967], [5.203, -9.774, 14.952], [5.661, -7.052, 15.036], [0.548, -8.867, 14.989], [4.646, -12.394, 14.994], [1.002, -6.106, 15.03], [1.473, -3.447, 15.03], [3.042, -7.911, 15.025], [3.644, -5.291, 15.044], [4.377, -7.511, 17.219], [-0.284, -6.605, 17.221], [2.838, -3.019, 17.21], [3.87, -10.177, 17.186], [0.776, -1.198, 17.2], [2.306, -5.687, 17.229], [0.234, -3.911, 17.224], [1.794, -8.387, 17.241], [4.908, -4.804, 17.228], [1.533, -9.742, 19.414], [4.636, -6.15, 19.404], [-0.035, -5.259, 19.416], [0.517, -2.552, 19.397], [2.062, -7.032, 19.419], [3.628, -11.51, 19.411], [4.118, -8.835, 19.433], [-0.528, -7.945, 19.437], [2.576, -4.35, 19.411], [5.161, -9.716, 21.621], [0.53, -8.848, 21.636], [3.626, -5.232, 21.581], [3.064, -7.928, 21.633], [4.645, -12.434, 21.622], [1.527, -3.464, 21.584], [2.561, -10.65, 21.62], [5.681, -7.041, 21.6], [1.036, -6.12, 21.62]]}}, {"contact_face": "(0001)", "contact_strains_percent": [-2.5, -2.5], "area_angstrom2": 75.2, "formula": "Al81Ge47N81V23", "electron_barrier_eV": 2.67, "hole_barrier_eV": 2.94, "interface_energy_J_per_m2": 2.44, "rough_electron_barrier_at_the_opposite_face_eV": 2.91, "k_mesh": [4, 4, 1], "largest_force_eV_per_angstrom": 0.11, "relaxation_settled": true, "thickest_mixed_layer_angstrom": 0.0, "contact_atoms": 70, "contact_atoms_over_3.6_angstrom_from_the_semiconductors": 48, "structure_from_the_learned_potential": {"lattice_angstrom": [[9.318, 0.0, 0.0], [-4.659, 8.069, 0.0], [-1.599, 4.015, 36.252]], "species": ["V", "V", "V", "Ge", "V", "Ge", "Ge", "Ge", "Ge", "Ge", "Ge", "Ge", "Ge", "V", "V", "V", "Ge", "Ge", "Ge", "Ge", "Ge", "Ge", "N", "N", "N", "N", "N", "N", "N", "N", "N", "Al", "Al", "Al", "Al", "Al", "Al", "Al", "Al", "Al", "N", "N", "N", "N", "N", "N", "N", "N", "N", "Al", "Al", "Al", "Al", "Al", "Al", "Al", "Al", "Al", "N", "N", "N", "N", "N", "N", "N", "N", "N", "Al", "Al", "Al", "Al", "Al", "Al", "Al", "Al", "Al", "N", "N", "N", "N", "N", "N", "N", "N", "N", "Al", "Al", "Al", "Al", "Al", "Al", "Al", "Al", "Al", "N", "N", "N", "N", "N", "N", "N", "N", "N", "Al", "Al", "Al", "Al", "Al", "Al", "Al", "Al", "Al", "N", "N", "N", "N", "N", "N", "N", "N", "N", "Al", "Al", "Al", "Al", "Al", "Al", "Al", "Al", "Al", "N", "N", "N", "N", "N", "N", "N", "N", "N", "Al", "Al", "Al", "Al", "Al", "Al", "Al", "Al", "Al", "N", "N", "N", "N", "N", "N", "N", "N", "N", "Al", "Al", "Al", "Al", "Al", "Al", "Al", "Al", "Al", "N", "N", "N", "N", "N", "N", "N", "N", "N", "Al", "Al", "Al", "Al", "Al", "Al", "Al", "Al", "Al", "Ge", "Ge", "Ge", "Ge", "Ge", "Ge", "Ge", "Ge", "V", "V", "V", "V", "V", "V", "V", "V", "Ge", "Ge", "Ge", "Ge", "Ge", "Ge", "Ge", "Ge", "Ge", "Ge", "Ge", "Ge", "Ge", "Ge", "Ge", "Ge", "V", "V", "V", "V", "Ge", "Ge", "Ge", "Ge", "Ge", "Ge", "Ge", "Ge", "V", "V", "V", "V"], "cartesian_positions_angstrom": [[5.064, 6.53, -14.768], [7.426, 2.531, -14.71], [0.371, 6.541, -14.696], [-1.907, 7.904, -14.731], [2.722, 2.491, -14.659], [0.393, 1.166, -14.654], [-1.911, 5.173, -14.672], [2.696, 7.782, -14.559], [4.973, 3.875, -14.551], [5.143, 1.212, -14.542], [2.602, 5.119, -14.344], [0.381, 3.859, -14.318], [-3.067, 7.229, -12.688], [3.783, 0.403, -12.55], [8.714, 0.308, -12.502], [6.169, 4.744, -12.493], [-0.614, 5.677, -12.303], [1.522, 2.0, -12.297], [3.721, 5.723, -12.152], [7.564, 2.592, -12.103], [6.223, 0.138, -12.018], [4.778, 2.658, -12.001], [-0.021, 5.399, -10.362], [3.165, 0.029, -10.346], [9.262, 0.014, -10.342], [1.563, 2.65, -10.352], [6.202, 5.324, -10.337], [3.132, 5.39, -10.278], [7.764, 2.688, -10.174], [1.557, 8.068, -10.083], [4.66, 2.693, -10.071], [-3.102, 7.174, -9.797], [1.55, 4.474, -9.803], [0.014, 1.764, -9.676], [-1.567, 4.507, -9.676], [-0.028, 7.173, -9.65], [3.096, 1.761, -9.643], [3.133, 7.176, -9.619], [4.68, 4.504, -9.613], [6.215, 1.793, -9.528], [1.549, 4.478, -7.866], [-3.105, 7.172, -7.856], [-1.548, 4.488, -7.787], [0.006, 1.793, -7.787], [-0.01, 7.159, -7.765], [3.091, 1.788, -7.76], [3.115, 7.164, -7.745], [4.657, 4.495, -7.741], [6.219, 1.795, -7.686], [1.548, 2.698, -7.182], [0.008, 5.369, -7.182], [-4.643, 8.064, -7.181], [-3.101, 5.396, -7.18], [-1.567, 8.059, -7.18], [3.092, 5.371, -7.172], [-1.537, 2.698, -7.15], [1.551, 8.053, -7.15], [4.645, 2.695, -7.149], [0.007, -0.002, -5.284], [-1.545, 2.693, -5.267], [-3.102, 5.386, -5.284], [3.1, -0.005, -5.283], [1.551, 2.696, -5.287], [0.005, 5.373, -5.287], [6.21, -0.007, -5.264], [4.653, 2.69, -5.264], [3.097, 5.373, -5.279], [3.108, 7.17, -4.679], [6.211, 1.792, -4.678], [4.658, 4.485, -4.68], [-3.106, 7.172, -4.672], [0.004, 1.792, -4.676], [-1.552, 4.486, -4.676], [-0.003, 7.168, -4.678], [3.101, 1.791, -4.679], [1.551, 4.481, -4.671], [3.106, 7.173, -2.781], [6.212, 1.793, -2.781], [4.659, 4.483, -2.781], [-3.106, 7.173, -2.781], [0.0, 1.793, -2.781], [-1.553, 4.483, -2.781], [0.0, 7.173, -2.781], [3.106, 1.793, -2.781], [1.553, 4.483, -2.781], [0.0, 0.0, -2.193], [-1.553, 2.69, -2.193], [-3.106, 5.38, -2.193], [3.106, 0.0, -2.193], [1.553, 2.69, -2.193], [0.0, 5.38, -2.193], [6.212, 0.0, -2.193], [4.659, 2.69, -2.193], [3.106, 5.38, -2.193], [0.0, 0.0, -0.294], [-1.553, 2.69, -0.294], [-3.106, 5.38, -0.294], [3.106, 0.0, -0.294], [1.553, 2.69, -0.294], [0.0, 5.38, -0.294], [6.212, 0.0, -0.294], [4.659, 2.69, -0.294], [3.106, 5.38, -0.294], [3.106, 7.173, 0.294], [6.212, 1.793, 0.294], [4.659, 4.483, 0.294], [-3.106, 7.173, 0.294], [0.0, 1.793, 0.294], [-1.553, 4.483, 0.294], [0.0, 7.173, 0.294], [3.106, 1.793, 0.294], [1.553, 4.483, 0.294], [3.106, 7.173, 2.193], [6.212, 1.793, 2.193], [4.659, 4.483, 2.193], [-3.106, 7.173, 2.193], [0.0, 1.793, 2.193], [-1.553, 4.483, 2.193], [0.0, 7.173, 2.193], [3.106, 1.793, 2.193], [1.553, 4.483, 2.193], [0.0, 0.0, 2.781], [-1.553, 2.69, 2.781], [-3.106, 5.38, 2.781], [3.106, 0.0, 2.781], [1.553, 2.69, 2.781], [0.0, 5.38, 2.781], [6.212, 0.0, 2.781], [4.659, 2.69, 2.781], [3.106, 5.38, 2.781], [0.0, -0.002, 4.69], [-1.554, 2.69, 4.69], [-3.108, 5.38, 4.686], [3.108, -0.001, 4.692], [1.555, 2.691, 4.691], [0.001, 5.382, 4.691], [6.21, -0.002, 4.691], [4.658, 2.691, 4.686], [3.106, 5.379, 4.687], [3.104, 7.17, 5.261], [6.207, 1.793, 5.257], [4.658, 4.484, 5.265], [-3.104, 7.171, 5.263], [0.002, 1.793, 5.258], [-1.555, 4.488, 5.258], [-0.001, 7.174, 5.271], [3.109, 1.793, 5.263], [1.554, 4.486, 5.262], [6.206, 1.792, 7.169], [-1.554, 4.491, 7.17], [0.003, 1.792, 7.174], [1.555, 4.489, 7.178], [3.102, 7.17, 7.177], [-3.101, 7.17, 7.178], [3.111, 1.793, 7.179], [4.658, 4.485, 7.178], [-0.0, 7.174, 7.204], [7.759, 2.695, 7.705], [4.659, 8.062, 7.724], [1.561, 2.696, 7.725], [6.219, 0.007, 7.739], [-0.001, 5.372, 7.74], [3.099, 0.006, 7.75], [6.209, 5.378, 7.751], [4.66, 2.695, 7.75], [3.11, 5.379, 7.754], [7.759, 2.693, 9.613], [4.654, 8.064, 9.645], [1.556, 2.697, 9.647], [-0.006, 5.368, 9.69], [6.219, 0.012, 9.689], [6.214, 5.375, 9.677], [4.666, 2.694, 9.677], [3.1, 0.004, 9.702], [3.105, 5.382, 9.688], [-0.009, 1.798, 10.163], [0.006, 7.171, 10.221], [-1.561, 4.461, 10.255], [6.227, 1.81, 10.254], [3.101, 1.808, 10.272], [-3.122, 7.172, 10.274], [1.553, 4.478, 10.271], [3.11, 7.177, 10.273], [4.659, 4.486, 10.333], [6.939, 3.176, 12.69], [4.672, 7.161, 12.699], [2.339, 3.13, 12.694], [2.278, 5.856, 12.723], [-0.074, 1.831, 12.726], [-2.374, 5.88, 12.751], [4.591, 1.808, 12.742], [0.004, 7.172, 12.802], [-0.035, 4.513, 12.94], [6.947, 0.463, 12.934], [2.305, 0.462, 12.958], [4.624, 4.501, 13.09], [-1.197, 2.481, 15.003], [-3.538, 6.507, 15.041], [3.459, 2.5, 15.035], [1.12, 6.523, 15.041], [1.157, 3.812, 14.996], [1.098, 1.161, 14.989], [3.477, 7.841, 14.999], [5.772, 1.157, 15.01], [-1.212, 5.186, 15.026], [-1.187, 7.851, 15.024], [5.838, 3.803, 15.067], [3.411, 5.2, 15.072], [4.617, 5.846, 17.243], [6.954, 1.806, 17.224], [-0.038, 5.869, 17.242], [2.288, 1.799, 17.196], [4.621, 3.147, 17.248], [2.295, 7.203, 17.236], [-0.035, 3.166, 17.197], [-2.367, 7.19, 17.219], [2.282, 4.508, 17.253], [4.624, 0.47, 17.228], [-2.363, 4.503, 17.258], [-0.037, 0.468, 17.221], [2.322, 3.139, 19.388], [-0.072, 7.216, 19.493], [6.913, 3.157, 19.435], [4.593, 7.212, 19.45], [-2.36, 5.863, 19.427], [-0.024, 1.811, 19.389], [2.307, 5.851, 19.46], [4.657, 1.78, 19.477], [4.622, 4.51, 19.433], [6.944, 0.473, 19.443], [-0.038, 4.502, 19.397], [2.298, 0.471, 19.39]]}, "structure_relaxed_in_r2scan": {"lattice_angstrom": [[9.318, 0.0, 0.0], [-4.659, 8.069, 0.0], [-1.681, 4.078, 36.284]], "species": ["V", "V", "V", "Ge", "V", "Ge", "Ge", "Ge", "Ge", "Ge", "Ge", "Ge", "Ge", "V", "V", "V", "Ge", "Ge", "Ge", "Ge", "Ge", "Ge", "N", "N", "N", "N", "N", "N", "N", "N", "N", "Al", "Al", "Al", "Al", "Al", "Al", "Al", "Al", "Al", "N", "N", "N", "N", "N", "N", "N", "N", "N", "Al", "Al", "Al", "Al", "Al", "Al", "Al", "Al", "Al", "N", "N", "N", "N", "N", "N", "N", "N", "N", "Al", "Al", "Al", "Al", "Al", "Al", "Al", "Al", "Al", "N", "N", "N", "N", "N", "N", "N", "N", "N", "Al", "Al", "Al", "Al", "Al", "Al", "Al", "Al", "Al", "N", "N", "N", "N", "N", "N", "N", "N", "N", "Al", "Al", "Al", "Al", "Al", "Al", "Al", "Al", "Al", "N", "N", "N", "N", "N", "N", "N", "N", "N", "Al", "Al", "Al", "Al", "Al", "Al", "Al", "Al", "Al", "N", "N", "N", "N", "N", "N", "N", "N", "N", "Al", "Al", "Al", "Al", "Al", "Al", "Al", "Al", "Al", "N", "N", "N", "N", "N", "N", "N", "N", "N", "Al", "Al", "Al", "Al", "Al", "Al", "Al", "Al", "Al", "N", "N", "N", "N", "N", "N", "N", "N", "N", "Al", "Al", "Al", "Al", "Al", "Al", "Al", "Al", "Al", "Ge", "Ge", "Ge", "Ge", "Ge", "Ge", "Ge", "Ge", "V", "V", "V", "V", "V", "V", "V", "V", "Ge", "Ge", "Ge", "Ge", "Ge", "Ge", "Ge", "Ge", "Ge", "Ge", "Ge", "Ge", "Ge", "Ge", "Ge", "Ge", "V", "V", "V", "V", "Ge", "Ge", "Ge", "Ge", "Ge", "Ge", "Ge", "Ge", "V", "V", "V", "V"], "cartesian_positions_angstrom": [[5.033, 6.541, -14.776], [7.376, 2.519, -14.691], [0.343, 6.554, -14.631], [-1.917, 7.905, -14.709], [2.682, 2.47, -14.584], [0.35, 1.169, -14.602], [-1.9, 5.148, -14.637], [2.717, 7.773, -14.506], [4.964, 3.908, -14.514], [5.11, 1.187, -14.534], [2.586, 5.125, -14.323], [0.399, 3.818, -14.13], [-3.098, 7.205, -12.725], [3.74, 0.408, -12.496], [8.732, 0.297, -12.381], [6.17, 4.754, -12.412], [-0.6, 5.623, -12.251], [1.475, 2.06, -12.23], [3.702, 5.718, -12.125], [7.764, 2.704, -12.134], [6.22, 0.091, -12.033], [4.751, 2.687, -12.032], [-0.022, 5.406, -10.304], [3.164, 0.036, -10.316], [9.259, 0.017, -10.293], [1.564, 2.658, -10.287], [6.201, 5.331, -10.286], [3.119, 5.386, -10.223], [7.763, 2.691, -10.169], [1.553, 8.069, -10.061], [4.658, 2.695, -10.071], [-3.098, 7.18, -9.8], [1.546, 4.48, -9.771], [0.011, 1.77, -9.667], [-1.57, 4.509, -9.672], [-0.027, 7.184, -9.645], [3.102, 1.767, -9.64], [3.121, 7.172, -9.62], [4.672, 4.503, -9.622], [6.214, 1.796, -9.549], [1.545, 4.48, -7.821], [-3.104, 7.177, -7.831], [-1.55, 4.487, -7.764], [0.002, 1.794, -7.763], [-0.012, 7.164, -7.74], [3.095, 1.79, -7.738], [3.115, 7.167, -7.725], [4.658, 4.494, -7.726], [6.219, 1.8, -7.684], [1.549, 2.698, -7.181], [0.004, 5.373, -7.179], [-4.643, 8.064, -7.184], [-3.103, 5.398, -7.187], [-1.568, 8.062, -7.179], [3.094, 5.373, -7.175], [-1.539, 2.7, -7.153], [1.551, 8.058, -7.161], [4.648, 2.697, -7.157], [0.007, -0.0, -5.274], [-1.547, 2.694, -5.258], [-3.103, 5.387, -5.276], [3.1, -0.003, -5.272], [1.55, 2.696, -5.275], [0.004, 5.375, -5.274], [6.21, -0.003, -5.26], [4.655, 2.691, -5.258], [3.097, 5.375, -5.269], [3.107, 7.171, -4.688], [6.211, 1.793, -4.685], [4.658, 4.486, -4.688], [-3.106, 7.173, -4.679], [0.004, 1.793, -4.683], [-1.552, 4.487, -4.683], [-0.002, 7.171, -4.686], [3.102, 1.793, -4.686], [1.551, 4.482, -4.677], [3.106, 7.173, -2.781], [6.212, 1.793, -2.781], [4.659, 4.483, -2.781], [-3.106, 7.173, -2.781], [0.0, 1.793, -2.781], [-1.553, 4.483, -2.781], [0.0, 7.173, -2.781], [3.106, 1.793, -2.781], [1.553, 4.483, -2.781], [0.0, 0.0, -2.193], [-1.553, 2.69, -2.193], [-3.106, 5.38, -2.193], [3.106, 0.0, -2.193], [1.553, 2.69, -2.193], [0.0, 5.38, -2.193], [6.212, 0.0, -2.193], [4.659, 2.69, -2.193], [3.106, 5.38, -2.193], [0.0, 0.0, -0.294], [-1.553, 2.69, -0.294], [-3.106, 5.38, -0.294], [3.106, 0.0, -0.294], [1.553, 2.69, -0.294], [0.0, 5.38, -0.294], [6.212, 0.0, -0.294], [4.659, 2.69, -0.294], [3.106, 5.38, -0.294], [3.106, 7.173, 0.294], [6.212, 1.793, 0.294], [4.659, 4.483, 0.294], [-3.106, 7.173, 0.294], [0.0, 1.793, 0.294], [-1.553, 4.483, 0.294], [0.0, 7.173, 0.294], [3.106, 1.793, 0.294], [1.553, 4.483, 0.294], [3.106, 7.173, 2.193], [6.212, 1.793, 2.193], [4.659, 4.483, 2.193], [-3.106, 7.173, 2.193], [0.0, 1.793, 2.193], [-1.553, 4.483, 2.193], [0.0, 7.173, 2.193], [3.106, 1.793, 2.193], [1.553, 4.483, 2.193], [0.0, 0.0, 2.781], [-1.553, 2.69, 2.781], [-3.106, 5.38, 2.781], [3.106, 0.0, 2.781], [1.553, 2.69, 2.781], [0.0, 5.38, 2.781], [6.212, 0.0, 2.781], [4.659, 2.69, 2.781], [3.106, 5.38, 2.781], [0.013, -0.011, 4.679], [-1.542, 2.685, 4.68], [-3.098, 5.375, 4.678], [3.121, -0.006, 4.684], [1.571, 2.688, 4.679], [0.014, 5.379, 4.681], [6.221, -0.009, 4.681], [4.669, 2.688, 4.678], [3.119, 5.374, 4.68], [3.117, 7.163, 5.272], [6.218, 1.785, 5.262], [4.67, 4.478, 5.28], [-3.088, 7.164, 5.275], [0.02, 1.785, 5.252], [-1.541, 4.486, 5.261], [0.013, 7.167, 5.285], [3.124, 1.786, 5.276], [1.568, 4.482, 5.273], [6.226, 1.778, 7.152], [-1.529, 4.485, 7.152], [0.037, 1.778, 7.138], [1.578, 4.479, 7.175], [3.126, 7.159, 7.174], [-3.072, 7.157, 7.175], [3.139, 1.778, 7.177], [4.679, 4.475, 7.182], [0.025, 7.162, 7.201], [7.791, 2.68, 7.686], [4.688, 8.054, 7.736], [1.586, 2.681, 7.74], [6.244, -0.002, 7.77], [0.022, 5.358, 7.772], [3.127, -0.008, 7.789], [6.237, 5.363, 7.783], [4.689, 2.682, 7.784], [3.132, 5.37, 7.794], [7.813, 2.67, 9.536], [4.7, 8.054, 9.623], [1.596, 2.679, 9.63], [0.028, 5.352, 9.701], [6.255, 0.0, 9.696], [6.255, 5.356, 9.681], [4.704, 2.672, 9.684], [3.14, -0.015, 9.722], [3.13, 5.375, 9.706], [0.023, 1.789, 10.157], [0.053, 7.15, 10.259], [-1.528, 4.401, 10.273], [6.303, 1.821, 10.265], [3.137, 1.801, 10.303], [-3.094, 7.15, 10.303], [1.585, 4.451, 10.3], [3.16, 7.179, 10.294], [4.699, 4.468, 10.388], [6.757, 3.251, 12.528], [4.565, 7.163, 12.645], [2.285, 3.187, 12.669], [2.146, 5.912, 12.825], [-0.172, 1.893, 12.616], [-2.505, 5.948, 12.783], [4.458, 1.855, 12.799], [-0.122, 7.244, 12.813], [-0.14, 4.622, 12.927], [6.8, 0.492, 12.942], [2.2, 0.521, 13.029], [4.506, 4.565, 13.13], [-1.323, 2.539, 14.9], [-3.672, 6.566, 15.073], [3.335, 2.55, 15.073], [0.995, 6.593, 15.107], [1.036, 3.865, 14.987], [0.947, 1.225, 14.999], [3.365, 7.885, 14.999], [5.664, 1.226, 15.028], [-1.326, 5.25, 15.032], [-1.298, 7.905, 15.066], [5.734, 3.866, 15.084], [3.292, 5.251, 15.114], [4.498, 5.896, 17.29], [6.853, 1.868, 17.243], [-0.162, 5.921, 17.297], [2.161, 1.853, 17.22], [4.513, 3.194, 17.281], [2.188, 7.268, 17.274], [-0.159, 3.219, 17.203], [-2.487, 7.246, 17.256], [2.154, 4.564, 17.287], [4.515, 0.524, 17.246], [-2.481, 4.561, 17.292], [-0.146, 0.518, 17.272], [2.206, 3.191, 19.435], [-0.202, 7.279, 19.571], [6.775, 3.214, 19.466], [4.467, 7.261, 19.505], [-2.465, 5.915, 19.489], [-0.118, 1.864, 19.438], [2.174, 5.915, 19.518], [4.527, 1.816, 19.538], [4.502, 4.554, 19.482], [6.828, 0.546, 19.505], [-0.17, 4.537, 19.457], [2.173, 0.508, 19.42]]}}], "notes_on_the_results": {"notes": ["the search could add or remove atoms at the chemical potentials given, as if from a reservoir, and the interface energy includes what that gained; had the two crystals been their only source, with pure elements left over, the same cells would give 2.31 J/m², or less if those elements reacted in turn"]}, "run_times": ["structure search with the learned potential PET-MAD, 3 runs (187 to 232 atoms): 1,300 to 1,327 s each on 16 vCPUs (AMD EPYC).", "r²SCAN relaxation in our DFT code, 3 runs (187 to 232 atoms): 248 to 575 s each on 16 vCPUs (AMD EPYC, Intel Xeon).", "r²SCAN single point in our DFT code (187 atoms): 809 s on 16 vCPUs (AMD EPYC).", "r²SCAN single point in our DFT code, 2 runs (187 to 232 atoms): 193 to 256 s each on 16 vCPUs (AMD EPYC)."]}